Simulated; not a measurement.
{"molecule": "RhCp(py)", "what": "The cross section and rate for the ionisation of (cyclopentadienyl)(pyridine)rhodium by electrons, with its polarisability, in the gas", "formula": "C10H10NRh", "ligands": {"Cp": "cyclopentadienyl", "py": "pyridine"}, "about": "Each species is calculated as one molecule in vacuum, in its lowest form found. Molecules are chosen to fill series, and some have never been made.", "note": "RhCp(py) has 4 further Rh–C contacts at a bonding distance (2.09, 2.10, 2.12 Å).", "series": ["The ions of MCp(py), in the gas", "The ions of RhCpL (L neutral), in the gas"], "method": {"structure": "The lowest form found of the neutral, a singlet, from starts that the learned potential OrbMol-v2 proposed. It was relaxed in ωB97X-D3(BJ), in PySCF.", "cross_section": "The binary-encounter-Bethe (BEB) model of Kim and Rudd (Phys. Rev. A 50, 3954), a formula with no fitted constant, on the binding and kinetic energies of Hartree–Fock orbitals from PySCF 2.15.1. Those are in def2-TZVP. The level with the largest share (93%) of the orbital that ωB97X-D3(BJ)'s ion lacks is moved to ωB97M-V's vertical ionisation energy, as is any that lies above that, and the others keep Hartree–Fock's energies, which are often too deep. The rates depend strongly on those levels, so they're rougher than the peak. It's the total over all the ions that a collision gives, but leaves out excitation followed by autoionisation. Orbitals of like energies are listed together. Atoms beyond Ne have that basis uncontracted, and SBKJC core potentials, after Huo and Kim (Chem. Phys. Lett. 319, 576). Ionisation from those cores is left out.", "on_G₀W₀'s_levels": "The same sum, on ωB97X-D3(BJ)'s orbitals in that basis, with their binding energies from PySCF's G₀W₀ (density-fitted, by analytic continuation), and with no level moved. Each estimates a band of the photoelectron spectrum, without spin–orbit coupling, though beyond about 20 eV a real band often breaks up into satellites. Levels that DFT puts deeper than 40 eV only keep DFT's energies, and are marked so. A level's make-up is Löwdin's, in the free atoms' orbitals.", "dipole_and_polarisability": "ωB97M-V without its VV10 term, in PySCF, with all electrons in x2c-TZVPPall and diffuse functions. The polarisability is the electronic part alone, from the dipole in small static fields."}, "checks_against_measurements": ["On 1 measured peak cross section of a transition metal's compound, BEB on Hartree–Fock's levels is off by 0.30 Å² (2.0%), but that is too few to judge. BEB on G₀W₀'s levels is off by 9.7%.", "The rates, and the cross sections away from the peak, aren't checked.", "On 23 measured first photoelectron bands of transition metals' compounds (mostly closed shells), G₀W₀ is off by a mean of 0.25 eV (2.6%) and at most 0.7 eV, which passes the limit of 5% that was set beforehand. Their deeper levels aren't checked.", "On 16 measured polarisabilities (of hydrides, halides, three metallocenes and OsO4), ωB97M-V is off by a mean of 0.31 Å³ (3.6%), which passes the limit of 6% that was set beforehand, as do its trends. It had no case like this one, so this counts as unchecked."], "vertical_ionisation_energy_eV": {"ωB97M-V": 7.28, "PBE0-D3(BJ)": 7.15, "r²SCAN-D4": 7.08, "B2GP-PLYP-D3(BJ)": 7.25}, "Hartree–Fock_orbitals_[binding_eV,kinetic_eV,electrons]": [[7.4, 40.0, 2, "moved to the ionisation energy"], [9.0, 30.8, 2], [10.1, 39.4, 2], [10.6, 56.0, 2], [10.9, 70.7, 2], [11.3, 41.3, 2], [11.5, 61.5, 2], [11.8, 56.1, 4], [13.3, 34.8, 2], [14.3, 33.8, 2], [14.6, 36.8, 4], [15.2, 33.8, 2], [15.6, 31.6, 4], [15.6, 33.8, 2], [16.1, 37.5, 2], [17.1, 39.8, 2], [18.1, 34.4, 2], [19.2, 27.1, 2], [19.8, 27.9, 2], [20.4, 35.9, 4], [22.4, 40.4, 2], [23.2, 40.7, 2], [26.5, 41.4, 4], [27.3, 41.5, 2], [29.7, 44.7, 2], [32.2, 38.6, 2], [33.7, 47.6, 2], [64.5, 64.9, 6], [102.0, 43.3, 2], [306.2, 435.9, 20], [422.8, 602.0, 2]], "BEB_cross_section_Å²": {"8 eV": 0.173, "10 eV": 0.836, "12 eV": 2.13, "15 eV": 4.86, "20 eV": 10.3, "30 eV": 18.8, "50 eV": 26.1, "70 eV": 27.8, "100 eV": 27.3, "200 eV": 22.1, "500 eV": 13.1, "1000 eV": 8.0}, "its_peak": {"eV": 77, "Å²": 27.9}, "BEB_rate_coefficient_for_Maxwellian_electrons_m³_per_s": {"kT = 2 eV": {"value": 1.2e-15, "with_the_methods'_highest_and_lowest_ionisation_energies": [1.2e-15, 1.3e-15]}, "kT = 3 eV": {"value": 7.5e-15, "with_the_methods'_highest_and_lowest_ionisation_energies": [7.5e-15, 7.8e-15]}, "kT = 5 eV": {"value": 4.1e-14, "with_the_methods'_highest_and_lowest_ionisation_energies": [4.1e-14, 4.2e-14]}, "kT = 10 eV": {"value": 2e-13, "with_the_methods'_highest_and_lowest_ionisation_energies": [2e-13, 2e-13]}}, "on_G₀W₀'s_levels": {"G₀W₀_levels_[binding_eV,kinetic_eV,electrons,make-up]": [[7.3, 45.3, 2, "66% C 2p"], [8.6, 41.5, 2, "73% C 2p, 22% Rh 4d"], [8.6, 56.9, 2, "45% Rh 4d, 27% C 2p"], [8.6, 63.9, 2, "63% Rh 4d"], [8.9, 66.6, 2, "79% Rh 4d"], [9.8, 42.5, 2, "60% C 2p, 22% N 2p"], [9.8, 53.4, 2, "41% Rh 4d, 30% C 2p"], [10.8, 45.5, 4, "60% C 2p, 30% Rh 4d"], [12.3, 37.8, 2, "61% C 2p, 22% H 1s"], [13.0, 32.1, 2, "78% C 2p"], [13.2, 37.1, 4, "77% C 2p"], [13.8, 35.0, 2, "70% C 2p, 25% H 1s"], [14.2, 34.3, 8, "66% C 2p"], [15.2, 39.8, 2, "71% C 2p"], [16.3, 35.3, 2, "42% C 2p, 34% H 1s"], [17.3, 27.4, 2, "57% C 2p, 27% H 1s"], [17.7, 27.6, 2, "51% C 2p, 27% H 1s"], [18.1, 36.7, 4, "48% C 2p, 25% C 2s"], [19.6, 41.3, 2, "40% C 2p, 28% C 2s"], [20.1, 41.8, 2, "38% C 2p, 32% C 2s"], [22.6, 42.3, 4, "55% C 2s, 29% C 2p"], [23.3, 42.6, 2, "58% C 2s"], [25.1, 46.3, 2, "50% C 2s, 26% C 2p"], [27.1, 39.4, 2, "61% C 2s, 25% C 2p"], [28.3, 47.4, 2, "37% C 2s, 30% N 2s"], [56.3, 65.4, 4, "99% Rh 4p", "DFT's"], [57.3, 64.7, 2, "97% Rh 4p", "DFT's"], [90.0, 43.9, 2, "95% Rh 4s", "DFT's"], [280.2, 435.5, 20, "99% C 1s", "DFT's"], [391.6, 601.4, 2, "100% N 1s", "DFT's"]], "BEB_cross_section_Å²": {"8 eV": 0.164, "10 eV": 1.35, "12 eV": 3.44, "15 eV": 7.21, "20 eV": 14.1, "30 eV": 23.9, "50 eV": 31.7, "70 eV": 33.3, "100 eV": 32.4, "200 eV": 25.7, "500 eV": 15.1, "1000 eV": 9.19}, "its_peak": {"eV": 73, "Å²": 33.3}, "BEB_rate_coefficient_for_Maxwellian_electrons_m³_per_s": {"kT = 2 eV": 1.8e-15, "kT = 3 eV": 1.1e-14, "kT = 5 eV": 5.7e-14, "kT = 10 eV": 2.5e-13}, "agreement": "Its first level, at 7.26 eV, is within 1% of ωB97M-V's vertical ionisation energy. Its peak is 19% above that on Hartree–Fock's levels, and its rate at kT = 3 eV is 45% above theirs."}, "in_ωB97M-V": {"dipole_moment_D": 2.8, "mean_polarisability_Å³": 21.5}, "atoms_in_ωB97X-D3(BJ)_Å": "Rh 0.000 0.000 0.000; C 1.018 1.959 -0.137; C 2.000 0.926 0.095; C 1.959 0.048 -1.015; C 0.970 0.543 -1.941; C 0.437 1.751 -1.419; H 0.809 2.793 0.533; H 2.648 0.838 0.965; H 2.564 -0.848 -1.148; H 0.718 0.089 -2.899; H -0.326 2.373 -1.886; C -0.403 -1.595 2.390; C -0.827 -0.246 1.933; C -1.858 -0.244 0.917; C -1.670 -1.264 -0.058; C -0.489 -2.053 0.194; N -0.239 -2.523 1.535; H -0.294 -1.820 3.460; H -0.817 0.574 2.657; H -2.658 0.497 0.856; H -2.294 -1.358 -0.949; H -0.152 -2.742 -0.585", "run_times": ["ωB97X-D3(BJ) relaxations of a neutral species, with its vibrations, and its single points in four functionals and with spin–orbit coupling, and its ions at that structure, its Hartree–Fock orbitals and its dipole in small fields, in PySCF (22 atoms): 1,328 s on 16 vCPUs (AMD EPYC).", "ωB97X-D3(BJ) single points of a neutral and its cation, with the neutral's Hartree–Fock orbitals and G0W0 levels, in PySCF (22 atoms): 511 s on 16 vCPUs (AMD EPYC)."]}